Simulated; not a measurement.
{"formula": "La4Zn2N", "space_group": "C2/m", "property": "Bader charges", "method": {"name": "r²SCAN, with Bader's analysis of the density", "program": "our DFT code", "known_error": "In our tests on over 100 crystals, our DFT code's and VASP's mean charges of an element differed by 0.01 e in the median, and by about 0.3 e at most, in perchlorates, where our DFT code's match a calculation with all the electrons."}, "notes": ["A Bader charge is not an oxidation state: in a salt it's usually smaller, and in an alloy it also counts how the atoms share the space.", "Our own script averages the atoms' charges, and gives any maximum of the density on a bond between two like atoms of a non-metal or metalloid to those atoms.", "Electrons between the atoms, as in an electride, count as an atom's unless the density has a maximum there."], "caution": "The crystal's structure or ground state is in some doubt; see the notes after the results.", "structure": {"cell": {"a": 12.963, "b": 3.877, "c": 8.723, "beta": 123.43}, "sites": [["La", "4i", 0.0809, 0, 0.338], ["La", "4i", 0.349, 0, 0.9352], ["Zn", "4i", 0.3815, 0, 0.3405], ["N", "2a", 0, 0, 0]], "relaxed_in": "r²SCAN", "starting_structure": "a calculated one from the Alexandria database"}, "values": {"mean_charges_e": {"La": 1.05, "Zn": -1.2, "N": -1.8}, "mean_basin_volumes_Å3": {"La": 27.3, "Zn": 29.5, "N": 14.9}}, "ground_state": {"method": "r²SCAN", "program": "our DFT code", "energy_above_hull_meV_per_atom": 52, "magnetic_order": "none", "kind_of_order_is_decided_in_this_method": false}, "notes_on_the_results": {"notes": ["The remaining notes are on the crystal's structure and ground state.", "The magnetic order is undecided, since the lowest states are too close to rank with confidence."]}, "run_times": {"this_property": ["Our DFT code, r²SCAN single point with Bader charges (7 atoms, 540 k-points): 13 s on 16 vCPUs (AMD EPYC)."]}}